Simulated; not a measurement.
{"formula": "Al8O5(BO4)(BO3)3", "space_group": "C2/m", "property": "relaxed structure and formation energy", "method": {"name": "r²SCAN", "program": "dft", "known_error": "On oxides and halides in our tests, it missed measured formation enthalpies by 0.07 eV per atom and volumes by 1% on average. Its competing phases and elements may have used any of our builds. Put on one zero, their energies agreed within 0.13 meV per atom in nine of ten, but about one magnetic run in fifty ended in another state."}, "notes": ["A learned potential took the relaxation's first steps, and DFT finished it. No distortion of lower symmetry was looked for, except any that an order of spins or orbitals brings, so the crystal may be unstable against one.", "The hull is built from a list of measured and predicted phases of these elements, in the same method. Most of those were relaxed by a learned potential and then loosely by DFT, which in a few left the potential's cell as it was.", "A label such as Al1 counts that element's sites, in the structure's order.", "The formation energy is relative to fcc Al, α-rhombohedral B and O₂ molecules.", "The gap in r²SCAN is typically 20 to 30% too narrow, by our tests."], "structure": {"cell": {"a": 14.753, "b": 5.536, "c": 15.057, "beta": 91.1}, "sites": [["Al", "4e", 0.25, 0.25, 0], ["Al", "4f", 0.25, 0.25, 0.5], ["Al", "4i", 0.0694, 0, 0.0687], ["Al", "4i", 0.1704, 0, 0.3442], ["Al", "4i", 0.3062, 0, 0.1583], ["Al", "4i", 0.362, 0, 0.3371], ["Al", "8j", 0.0014, 0.2439, 0.7554], ["B", "4i", 0.1115, 0, 0.6127], ["B", "4i", 0.1234, 0, 0.8827], ["B", "4i", 0.3726, 0, 0.6304], ["B", "4i", 0.3986, 0, 0.8963], ["O", "4i", 0.0565, 0, 0.9512], ["O", "4i", 0.0703, 0, 0.2835], ["O", "4i", 0.0734, 0, 0.7992], ["O", "4i", 0.1798, 0, 0.5516], ["O", "4i", 0.1962, 0, 0.0622], ["O", "4i", 0.2591, 0, 0.2674], ["O", "4i", 0.2902, 0, 0.4329], ["O", "4i", 0.3328, 0, 0.9584], ["O", "4i", 0.4193, 0, 0.2239], ["O", "4i", 0.4334, 0, 0.6994], ["O", "8j", 0.0656, 0.2843, 0.1355], ["O", "8j", 0.0789, 0.2174, 0.6435], ["O", "8j", 0.1604, 0.286, 0.4045], ["O", "8j", 0.1813, 0.2162, 0.8937]], "relaxed_in": "r²SCAN", "before_relaxation": {"source": "a calculated one from the Open Quantum Materials Database", "space_group": "C2/m", "cell": {"a": 14.674, "b": 5.547, "c": 15.009, "beta": 91.2}, "sites": [["Al", "4e", 0.25, 0.25, 0], ["Al", "4f", 0.25, 0.25, 0.5], ["Al", "4i", 0.0692, 0, 0.0692], ["Al", "4i", 0.1709, 0, 0.3457], ["Al", "4i", 0.3042, 0, 0.1579], ["Al", "4i", 0.3633, 0, 0.3371], ["Al", "8j", 0.0009, 0.244, 0.7553], ["B", "4i", 0.1094, 0, 0.6118], ["B", "4i", 0.1243, 0, 0.8818], ["B", "4i", 0.3732, 0, 0.6294], ["B", "4i", 0.3992, 0, 0.897], ["O", "4i", 0.0569, 0, 0.9509], ["O", "4i", 0.0713, 0, 0.2829], ["O", "4i", 0.0744, 0, 0.7979], ["O", "4i", 0.1796, 0, 0.5521], ["O", "4i", 0.1964, 0, 0.0639], ["O", "4i", 0.2589, 0, 0.2676], ["O", "4i", 0.2898, 0, 0.4322], ["O", "4i", 0.334, 0, 0.9605], ["O", "4i", 0.4192, 0, 0.2233], ["O", "4i", 0.4324, 0, 0.7003], ["O", "8j", 0.0655, 0.2844, 0.1354], ["O", "8j", 0.0761, 0.2186, 0.6417], ["O", "8j", 0.159, 0.2857, 0.4063], ["O", "8j", 0.1826, 0.2146, 0.8929]]}}, "values": {"formation_energy_eV_per_atom": -3.087, "energy_above_hull_meV_per_atom": 0, "cohesive_energy_eV_per_atom": 6.57, "band_gap_eV": 5.0, "gap_is_direct": true, "least_direct_gap_eV": 5.0, "density_g_per_cm3": 2.96, "volume_Å3_per_atom": 10.25, "magnetic_order": "none", "dimensions_of_bonding": 3, "is_polar": false, "nearest_neighbours_Å": {"B–O": 1.36, "Al–O": 1.72}, "neighbours": {"Al1, Al2 and Al7": "6 O at 1.81 to 2.06 Å [AlO₆ octahedron, uneven bonds, angles 80 to 98°]", "Al3 and Al6": "5 O at 1.78 to 1.92 Å [AlO₅ trigonal bipyramid]", "Al4": "5 O (4 at 1.72 to 1.83 and 1 at 2.19 Å) [distorted AlO₅ trigonal bipyramid]", "Al5": "5 O at 1.77 to 2.15 Å", "B1, B3 and B4": "3 O at 1.36 to 1.39 Å", "B2": "4 O (2 at 1.44 and 2 at 1.48 Å)", "O1, O3, O4, O8, O10, O11, O13 and O14": "1 B at 1.36 to 1.48 Å and 2 Al at 1.77 to 1.96 Å", "O2 and O6": "3 Al at 1.72 to 1.83 Å", "O5": "4 Al (2 at 1.86, 1 at 1.88 and 1 at 2.15 Å)", "O7": "4 Al (1 at 1.81, 2 at 1.82 and 1 at 2.19 Å)", "O9": "4 Al (2 at 1.86 and 2 at 1.92 Å)", "O12": "1 B at 1.38 Å and 2 Al at 1.81 and 2.06 Å"}, "shortest_distances_of_other_pairs_Å": {"Al–Al": 2.7}, "lowest_mixture_of_other_formulas": [{"formula": "Al5O6(BO3)", "space_group": "Cmc2_1", "share_of_atoms": 0.5, "formation_energy_eV_per_atom": -3.2, "structure_is_from": "the Materials Project"}, {"formula": "AlBO3", "space_group": "R-3c", "share_of_atoms": 0.5, "formation_energy_eV_per_atom": -2.956, "structure_is_from": "the Materials Project"}], "energy_above_that_mixture_meV_per_atom": -8}, "measured": ["Measured on Al4B2O9 (orthorhombic): formation enthalpy -4690.7 kJ/mol (298 K).", "Measured on Al4B2O9 (phase not stated): formation enthalpy -1121.1 kcal/mol (298 K).", "Measured on Al4B2O9 (orthorhombic): formation enthalpy -4690.7 kJ/mol, or -3.2411 eV/atom (298 K).", "Measured: volume 10.30 Å³/atom (293 K, diffraction)."], "notes_on_the_results": {"notes": ["Through its 5 to 6 O, each Al shares edges with 1 to 4 Al, and corners with 2 to 5 Al (Al–O–Al 112 to 155°) and 2 to 4 B. Through their 3 O, B1, B3 and B4 each share corners with 6 Al. Through its 4 O, B2 shares corners with 8 Al.", "Learned potentials relaxed some other structures of this formula and put them higher, and DFT didn't calculate them. The nearest are in space groups P2/m and P-1, and are estimated to lie about 215 and 280 meV per atom higher.", "The relaxed crystal is itself among the listed phases, and the Materials Project or the COD lists a sample in its space group.", "No moments survive from a start with parallel spins.", "The band gap is direct, at Γ. The valence bands are as high at the zone-boundary point k = (1, 0, −0.5), to within 0.01 eV. Here k is in the reciprocal axes of the conventional cell."]}, "run_times": {"relaxation_and_ground_state": ["The learned potential PET-MAD, first guess at the structure, which DFT may not use (60 atoms): 44 s on 4 vCPUs (AMD EPYC).", "r²SCAN single point, 2 runs (60 atoms): 13 s (16 k-points, spin-polarised) and 22 s (80 k-points) on 16 vCPUs (AMD EPYC).", "r²SCAN relaxation (60 atoms, 16 k-points, 6 steps): 13 s on 16 vCPUs (AMD EPYC).", "r²SCAN single point with band energies, 2 runs (60 atoms, 16 k-points): 14 s (bands at 10 k-points) and 24 s (bands at 38 k-points) on 16 vCPUs (AMD EPYC).", "Together these used 26 vCPU-minutes."]}}